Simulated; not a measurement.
{"formula": "NbPd2", "space_group": "I4/mmm", "property": "relaxed structure and formation energy", "method": {"name": "r²SCAN", "program": "dft", "known_error": "On alloys and other crystals with few anions or none in our tests, it missed measured formation enthalpies by 0.05 eV per atom and volumes by 1.5% on average. Its competing phases and elements may have used any of our builds. Put on one zero, their energies agreed within 0.13 meV per atom in nine of ten, but about one magnetic run in fifty ended in another state."}, "notes": ["A learned potential took the relaxation's first steps, and DFT finished it. No distortion of lower symmetry was looked for, except any that an order of spins or orbitals brings, so the crystal may be unstable against one.", "The hull is built from a list of measured and predicted phases of these elements, in the same method. Most of those were relaxed by a learned potential and then loosely by DFT, which in a few left the potential's cell as it was.", "In our tests the cohesive energies of 22 transition metals missed by 0.4 eV per atom on average, and a compound carries its elements' errors in proportion.", "The states at the Fermi level are averaged over about 0.1 eV.", "The formation energy is relative to bcc Nb and fcc Pd (ferromagnetic in r²SCAN, unlike the real metal; the moments lower that metal by about 10 meV per Pd atom)."], "structure": {"cell": {"a": 3.367, "c": 8.416}, "sites": [["Nb", "2a", 0, 0, 0], ["Pd", "4e", 0, 0, 0.3366]], "relaxed_in": "r²SCAN", "before_relaxation": {"source": "a guess, made by putting other elements into a known structure and scaling its cell", "space_group": "I4/mmm", "cell": {"a": 3.364, "c": 8.464}, "sites": [["Nb", "2a", 0, 0, 0], ["Pd", "4e", 0, 0, 0.333]]}}, "values": {"formation_energy_eV_per_atom": -0.389, "energy_above_hull_meV_per_atom": 47, "cohesive_energy_eV_per_atom": 5.27, "band_gap_eV": 0.0, "states_at_fermi_level_per_eV_per_atom": 0.57, "unenhanced_sommerfeld_coefficient_mJ_per_K2_per_mol_of_atoms": 1.35, "density_g_per_cm3": 10.64, "volume_Å3_per_atom": 15.9, "magnetic_order": "none", "dimensions_of_bonding": 3, "is_polar": false, "nearest_neighbours_Å": {"Nb–Pd": 2.75}, "neighbours": {"Nb": "10 Pd (8 at 2.75 and 2 at 2.83 Å) and 4 Nb at 3.37 Å", "Pd": "5 Nb (4 at 2.75 and 1 at 2.83 Å) and 5 Pd (1 at 2.75 and 4 at 2.79 Å)"}, "lowest_mixture_of_other_formulas": [{"formula": "NbPd3", "space_group": "Pmmn", "share_of_atoms": 0.8, "formation_energy_eV_per_atom": -0.442, "structure_is_from": "the Materials Project"}, {"formula": "Nb2Pd", "space_group": "Fmmm", "share_of_atoms": 0.2, "formation_energy_eV_per_atom": -0.244, "structure_is_from": "the Materials Project"}], "energy_above_that_mixture_meV_per_atom": 13}, "notes_on_the_results": {"notes": ["The crystal lies 47 meV per atom above another structure of this formula, one from the Materials Project in space group Immm. That structure has a formation energy of −0.436 eV per atom and 15.6 Å³ per atom, and is listed with 3 atoms in its primitive cell. On its own mesh of k-points, that structure's gap is zero in r²SCAN. The Materials Project or the COD lists a sample in that space group.", "No lower state came from starting with parallel or opposed spins."]}, "run_times": {"relaxation_and_ground_state": ["The learned potential PET-MAD, first guess at the structure, which DFT may not use (3 atoms): 11 s on 4 vCPUs (Intel Xeon).", "r²SCAN single point, 9 runs: from 4 s (3 atoms, 864 k-points, light settings) to 12 s (6 atoms, 512 k-points, spin-polarised, light settings) on 4 vCPUs (AMD EPYC), summing to 57 s.", "r²SCAN relaxation (3 atoms, 864 k-points, 5 steps): 7 s on 4 vCPUs (AMD EPYC).", "r²SCAN relaxation (3 atoms, 4,608 k-points, 5 steps): 8 s on 16 vCPUs (AMD EPYC).", "r²SCAN single point with band energies (3 atoms, 864 k-points, bands at 387 k-points): 8 s on 4 vCPUs (AMD EPYC).", "Together these used 7.7 vCPU-minutes."]}}